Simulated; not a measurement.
{"formula": "C11H9N3O", "space_group": "P-1", "property": "electric field gradients and quadrupole couplings", "method": {"name": "r²SCAN+rVV10", "program": "dft", "known_error": "In our tests on 74 crystals, 83 quadrupole couplings of various elements lay typically 10% from the measured ones, and within 25% four times in five, though small ones can be far off."}, "notes": ["The gradients are for atoms at rest. Vzz is the tensor's principal value of largest size. A coupling is the size of eQVzz/h, for the isotope's tabulated quadrupole moment Q (Stone, IAEA, INDC(NDS)-0833, 2021). A site's number counts its element's sites in the structure's order.", "Our tests had no ²H, and no ¹⁴N in a molecule. Where water or a CH₃, NH₃ or NH₄ group turns, a measured coupling is an average, and can be far smaller.", "The remaining notes are on the crystal's structure and ground state.", "In a crystal of molecules, the gap in r²SCAN+rVV10 was typically 35 to 45% narrower than by G₀W₀ in our tests."], "values": {"sites": {"C1": {"Vzz_1e21_V_per_m2": 2.92, "asymmetry": 0.19}, "C2": {"Vzz_1e21_V_per_m2": 2.96, "asymmetry": 0.64}, "C3": {"Vzz_1e21_V_per_m2": 2.68, "asymmetry": 0.38}, "C4": {"Vzz_1e21_V_per_m2": -3.12, "asymmetry": 0.08}, "C5": {"Vzz_1e21_V_per_m2": 3.03, "asymmetry": 0.62}, "C6": {"Vzz_1e21_V_per_m2": 2.37, "asymmetry": 0.6}, "C7": {"Vzz_1e21_V_per_m2": 3.35, "asymmetry": 0.55}, "C8": {"Vzz_1e21_V_per_m2": 2.58, "asymmetry": 0.24}, "C9": {"Vzz_1e21_V_per_m2": 2.54, "asymmetry": 0.28}, "C10": {"Vzz_1e21_V_per_m2": 2.97, "asymmetry": 0.12}, "C11": {"Vzz_1e21_V_per_m2": 3.52, "asymmetry": 0.55}, "H1": {"Vzz_1e21_V_per_m2": 2.9, "asymmetry": 0.05, "isotope": "2H", "quadrupole_coupling_size_MHz": 0.2, "highest_NQR_line_MHz": 0.153}, "H2": {"Vzz_1e21_V_per_m2": 2.72, "asymmetry": 0.09, "isotope": "2H", "quadrupole_coupling_size_MHz": 0.188, "highest_NQR_line_MHz": 0.145}, "H3": {"Vzz_1e21_V_per_m2": 3.36, "asymmetry": 0.18, "isotope": "2H", "quadrupole_coupling_size_MHz": 0.232, "highest_NQR_line_MHz": 0.184}, "H4": {"Vzz_1e21_V_per_m2": 2.92, "asymmetry": 0.05, "isotope": "2H", "quadrupole_coupling_size_MHz": 0.202, "highest_NQR_line_MHz": 0.154}, "H5": {"Vzz_1e21_V_per_m2": 2.75, "asymmetry": 0.06, "isotope": "2H", "quadrupole_coupling_size_MHz": 0.19, "highest_NQR_line_MHz": 0.145}, "H6": {"Vzz_1e21_V_per_m2": 2.94, "asymmetry": 0.08, "isotope": "2H", "quadrupole_coupling_size_MHz": 0.203, "highest_NQR_line_MHz": 0.156}, "H7": {"Vzz_1e21_V_per_m2": 2.9, "asymmetry": 0.06, "isotope": "2H", "quadrupole_coupling_size_MHz": 0.2, "highest_NQR_line_MHz": 0.153}, "H8": {"Vzz_1e21_V_per_m2": 2.74, "asymmetry": 0.06, "isotope": "2H", "quadrupole_coupling_size_MHz": 0.189, "highest_NQR_line_MHz": 0.145}, "H9": {"Vzz_1e21_V_per_m2": 2.77, "asymmetry": 0.09, "isotope": "2H", "quadrupole_coupling_size_MHz": 0.192, "highest_NQR_line_MHz": 0.148}, "O": {"Vzz_1e21_V_per_m2": -15.5, "asymmetry": 0.19, "isotope": "17O", "quadrupole_coupling_size_MHz": 9.59, "highest_NQR_line_MHz": 2.86}, "N1": {"Vzz_1e21_V_per_m2": -10.1, "asymmetry": 0.45, "Vzz_axis": "at 58° to its shortest bond (to C)", "isotope": "14N", "quadrupole_coupling_size_MHz": 5.02, "highest_NQR_line_MHz": 4.33}, "N2": {"Vzz_1e21_V_per_m2": -6.71, "asymmetry": 0.32, "Vzz_axis": "at 89° to the line to its nearest atom, an H", "isotope": "14N", "quadrupole_coupling_size_MHz": 3.32, "highest_NQR_line_MHz": 2.76}, "N3": {"Vzz_1e21_V_per_m2": -10.4, "asymmetry": 0.46, "Vzz_axis": "at 58° to its shortest bond (to C)", "isotope": "14N", "quadrupole_coupling_size_MHz": 5.12, "highest_NQR_line_MHz": 4.43}}}, "structure": {"cell": {"a": 5.904, "b": 7.342, "c": 10.957, "alpha": 82.64, "beta": 85.72, "gamma": 68.16}, "sites": [["C", "2i", 0.0065, 0.1309, 0.1526], ["C", "2i", 0.0098, 0.6119, 0.1827], ["C", "2i", 0.0732, 0.815, 0.7302], ["C", "2i", 0.097, 0.176, 0.3548], ["C", "2i", 0.1898, 0.7219, 0.4677], ["C", "2i", 0.1959, 0.6647, 0.341], ["C", "2i", 0.2297, 0.5601, 0.115], ["C", "2i", 0.2525, 0.0661, 0.1187], ["C", "2i", 0.3454, 0.1096, 0.3212], ["C", "2i", 0.4215, 0.0548, 0.2042], ["C", "2i", 0.4152, 0.6145, 0.2728], ["H", "2i", 0.1276, 0.8579, 0.9133], ["H", "2i", 0.1544, 0.3899, 0.8549], ["H", "2i", 0.1658, 0.2408, 0.5233], ["H", "2i", 0.2647, 0.7638, 0.7052], ["H", "2i", 0.244, 0.5168, 0.0228], ["H", "2i", 0.312, 0.0226, 0.0273], ["H", "2i", 0.3848, 0.9995, 0.8187], ["H", "2i", 0.4233, 0.3824, 0.6878], ["H", "2i", 0.4767, 0.1025, 0.3873], ["O", "2i", 0.3735, 0.7273, 0.5102], ["N", "2i", -0.0077, 0.6642, 0.296], ["N", "2i", 0.0319, 0.2335, 0.4733], ["N", "2i", 0.4329, 0.5621, 0.1595]], "relaxed_in": "r²SCAN+rVV10", "starting_structure": "a measured one from the Crystallography Open Database"}, "ground_state": {"method": "r²SCAN+rVV10", "program": "dft", "energy_above_hull_meV_per_atom": 221, "magnetic_order": "none"}, "notes_on_the_results": {"notes": ["By Löwdin's projections, N1's p orbital along the axis of Vzz holds 1.62 electrons, and the two across it 1.13 each on average; N2's p orbital along the axis of Vzz holds 1.57 electrons, and the two across it 1.24 each on average; N3's p orbital along the axis of Vzz holds 1.62 electrons, and the two across it 1.12 each on average. These counts move charge from anions to cations, so they compare only between sites with like neighbours, and to about 0.03 electron. In our tests such counts followed large changes of a gradient, but not always those of about 10%."]}, "run_times": {"this_property": ["r²SCAN+rVV10 single point with electric field gradients (48 atoms, 105 k-points): 21 s on 16 vCPUs (Intel Xeon).", "r²SCAN+rVV10 single point (48 atoms, 105 k-points): 26 s on 16 vCPUs (AMD EPYC).", "Together these used 13 vCPU-minutes."]}}